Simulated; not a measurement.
{"formula": "Ba3H5Cl", "space_group": "Cmcm", "property": "electric field gradients and quadrupole couplings", "method": {"name": "r²SCAN", "program": "dft", "known_error": "In our tests on 74 crystals, 83 quadrupole couplings of various elements lay typically 10% from the measured ones, and within 25% four times in five, though small ones can be far off."}, "notes": ["The gradients are for atoms at rest. Vzz is the tensor's principal value of largest size. A coupling is the size of eQVzz/h, for the isotope's tabulated quadrupole moment Q (Stone, IAEA, INDC(NDS)-0833, 2021). A site's number counts its element's sites in the structure's order.", "Our tests had no ²H.", "The remaining notes are on the crystal's structure and ground state.", "The gap in r²SCAN is typically 20 to 30% too narrow, by our tests."], "caution": "Some of these results are doubtful; see the notes after them.", "structure": {"cell": {"a": 4.307, "b": 14.401, "c": 12.18}, "sites": [["Ba", "4c", 0, 0.0841, 0.25], ["Ba", "8f", 0, 0.3765, 0.0477], ["H", "4a", 0, 0, 0], ["H", "8f", 0, 0.1926, 0.0677], ["H", "8f", 0, 0.458, 0.6406], ["Cl", "4c", 0, 0.8532, 0.25]], "relaxed_in": "r²SCAN", "starting_structure": "a calculated one from the Alexandria database"}, "values": {"sites": {"Ba1": {"Vzz_1e21_V_per_m2": 14.3, "asymmetry": 0.17, "isotope": "137Ba", "quadrupole_coupling_size_MHz": 81.7, "highest_NQR_line_MHz": 41.1}, "Ba2": {"Vzz_1e21_V_per_m2": -5.2, "asymmetry": 0.26, "isotope": "137Ba", "quadrupole_coupling_size_MHz": 29.7, "highest_NQR_line_MHz": 15.0}, "H1": {"Vzz_1e21_V_per_m2": -0.121, "asymmetry": 0.34, "isotope": "2H", "quadrupole_coupling_size_MHz": 0.0083, "highest_NQR_line_MHz": 0.007}, "H2": {"Vzz_1e21_V_per_m2": 0.068, "asymmetry": 0.05, "isotope": "2H", "quadrupole_coupling_size_MHz": 0.0047, "highest_NQR_line_MHz": 0.0036}, "H3": {"Vzz_1e21_V_per_m2": 0.048, "asymmetry": 0.9, "isotope": "2H", "quadrupole_coupling_size_MHz": 0.0033, "highest_NQR_line_MHz": 0.0032}, "Cl": {"Vzz_1e21_V_per_m2": -0.37, "asymmetry": 0.96, "Vzz_axis": "along b (towards a neighbouring Ba)", "isotope": "35Cl", "quadrupole_coupling_size_MHz": 0.732, "highest_NQR_line_MHz": 0.419}}}, "ground_state": {"method": "r²SCAN", "program": "dft", "energy_above_hull_meV_per_atom": 30, "magnetic_order": "none"}, "notes_on_the_results": {"notes": ["By Löwdin's projections, Cl's p orbital along the axis of Vzz holds 1.84 electrons, and the two across it 1.82 each on average. These counts move charge from anions to cations, so they compare only between sites with like neighbours, and to about 0.03 electron. In our tests an imbalance of under 0.2 electron followed the gradient poorly.", "Where the asymmetry is near 1, Vzz's sign and axis say little."]}, "run_times": {"this_property": ["r²SCAN single point with electric field gradients (18 atoms, 108 k-points): 8 s on 4 vCPUs (AMD EPYC).", "r²SCAN single point (18 atoms, 108 k-points): 14 s on 4 vCPUs (AMD EPYC).", "Together these used 88 vCPU-seconds."]}}